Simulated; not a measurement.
{"material": "amorphous Hf₀.₈Dy₀.₂O₁.₉ on 4H-SiC", "family": "amorphous insulators on GaN and silicon carbide", "design": {"channel": "4H-SiC", "host": "Hf", "guest": "Dy", "share": 0.2, "nitrogen": 0}, "what": "one cell of amorphous Hf₀.₈Dy₀.₂O₁.₉", "formula": "Dy6Hf24O57", "method": "Quenched from the melt with the learned potential PET-MAD, which also gave the vibrations, and relaxed with its cell in r²SCAN (our DFT code). The gap with vibrations is from one snapshot, so its difference from the gap at rest is noisy. A gap is at Γ. It passes over one filled level for every 20 anions, and up to as many empty ones that are spread over fewer than ten atoms. The optical permittivity is from r²SCAN in VASP.", "check_against_measurements": {"summary": "Barriers for holes were compared with 18 photoemission values from three groups, mostly of simple oxides on GaN. A change of insulator within one group's values was 0.63 eV off, against 1.03 eV for predicting no change, but among the metal oxides alone it was hardly better than predicting no change. Barriers for electrons failed the same check (1.6 eV off, no better than no change), and oxynitrides, the interface's own dipole and the other properties are unchecked.", "properties": {"barrier for holes": {"bar": "missed, with an error in a change of 0.63 eV, where 0.5 was allowed and predicting no change gives 1.03", "least_change_taken_as_resolved": "0.65 eV"}}, "failed": {"barrier for electrons": "an error in a change of 1.63 eV, against a bar of 0.50 and 1.60 for predicting no change"}}, "known_limit": "Against 12 measured cases on GaN and SiC, ten of this method's conduction edges were within about 0.8 eV, as often high as low. MgO's was about 3 eV too low, and that of an oxide of Al and Ti 1.5 eV too high. So a change in the barrier for electrons between insulators was no better than predicting none. Where our DFT code holds a lanthanide's 4f shell in the core, it uses pslibrary's PAW files with an added f projector. That projector was set by agreement with VASP, so a repeat in VASP isn't wholly independent.", "caveats": ["The learned potential treated Dy as Y. DFT has Dy with its 4f shell in the core, so the edges leave out any 4f levels.", "By our own rule, a cell is partly crystallised if its cations' strongest Bragg peak is over half a perfect crystal's. Glassy ones have 0.15 to 0.4 of it, and some lie between.", "The hybrid's gaps of these glasses can miss those of real films by about 2 eV either way. Silica's is 9.9 eV against a measured 8.9 (Afanas'ev and Stesmans, 2000), and MgO's barriers on GaN are 2.3 eV for holes and 0.1 for electrons, against a measured 1.2 and 2.8 (Supardan and colleagues, 2019)."], "quench_ps": 14.4, "partly_crystallised": false, "density_g_cm3": 9.204, "optical_permittivity_zz": 4.144, "gap_ev": {"r2scan": 4.724, "hse06": 5.788, "dielectric_dependent_pbe0": 6.463, "dielectric_dependent_pbe0_with_vibrations": 6.142}, "cations": {"Dy": {"anions_around": 7.167, "median_bond_angstrom": 2.317}, "Hf": {"anions_around": 6.333, "median_bond_angstrom": 2.1}}, "largest_force_left_ev_angstrom": 0.056, "structure_from_learned_potential": {"lattice_angstrom": [[10.39, 0.0, 0.0], [0.0, 10.39, 0.0], [0.0, 0.0, 10.39]], "sites_fractional": [["O", 0.0314, 0.6785, 0.0602], ["O", 0.477, 0.905, 0.5914], ["Hf", 0.8758, 0.8723, 0.6193], ["O", 0.8556, 0.8747, 0.0057], ["Hf", 0.6048, 0.1505, 0.3019], ["O", 0.2114, 0.2118, 0.7961], ["Hf", 0.8896, 0.4027, 0.5722], ["O", 0.696, 0.5873, 0.9424], ["O", 0.2294, 0.2784, 0.2311], ["Hf", 0.3585, 0.3522, 0.7705], ["O", 0.0397, 0.1021, 0.2188], ["O", 0.6085, 0.7223, 0.2731], ["Hf", 0.4008, 0.3603, 0.1766], ["O", 0.6911, 0.3491, 0.5555], ["Dy", 0.0844, 0.1165, 0.6535], ["O", 0.474, 0.2846, 0.3532], ["O", 0.5922, 0.6118, 0.5163], ["O", 0.1456, 0.6332, 0.4019], ["O", 0.4789, 0.1782, 0.7203], ["O", 0.973, 0.3556, 0.3944], ["O", 0.6789, 0.9728, 0.2905], ["O", 0.3882, 0.7693, 0.3803], ["O", 0.8285, 0.7731, 0.7762], ["O", 0.0856, 0.4316, 0.6044], ["O", 0.3718, 0.9641, 0.8728], ["Dy", 0.4895, 0.1186, 0.9497], ["Hf", 0.6776, 0.1917, 0.6687], ["Hf", 0.2805, 0.8783, 0.0282], ["Hf", 0.807, 0.026, 0.8903], ["O", 0.893, 0.8175, 0.304], ["O", 0.9346, 0.0282, 0.4983], ["O", 0.2332, 0.7595, 0.1766], ["Dy", 0.6877, 0.616, 0.7227], ["O", 0.0517, 0.7751, 0.5984], ["O", 0.6401, 0.9849, 0.9731], ["O", 0.7441, 0.0148, 0.7042], ["Hf", 0.5265, 0.4406, 0.4715], ["Hf", 0.1547, 0.55, 0.9739], ["Hf", 0.2252, 0.8064, 0.484], ["O", 0.1343, 0.9112, 0.3482], ["Hf", 0.609, 0.425, 0.9707], ["Dy", 0.6526, 0.7755, 0.0194], ["O", 0.3683, 0.3876, 0.5763], ["O", 0.7289, 0.8186, 0.5009], ["O", 0.4534, 0.7889, 0.077], ["O", 0.6965, 0.4616, 0.333], ["O", 0.3067, 0.0621, 0.112], ["O", 0.9081, 0.5738, 0.2628], ["Dy", 0.1339, 0.168, 0.0099], ["O", 0.933, 0.1564, 0.9533], ["O", 0.1057, 0.9498, 0.992], ["Hf", 0.3994, 0.0865, 0.556], ["O", 0.5368, 0.4446, 0.789], ["O", 0.2747, 0.5189, 0.1192], ["Hf", 0.2225, 0.0851, 0.2949], ["O", 0.7925, 0.3775, 0.0569], ["O", 0.6943, 0.2278, 0.8691], ["O", 0.2974, 0.6888, 0.6281], ["O", 0.5964, 0.1123, 0.5042], ["O", 0.3995, 0.3203, 0.9687], ["O", 0.9813, 0.9663, 0.7708], ["O", 0.3861, 0.499, 0.3377], ["O", 0.2474, 0.964, 0.611], ["Hf", 0.389, 0.8173, 0.7497], ["O", 0.5542, 0.2294, 0.1292], ["Hf", 0.4025, 0.6598, 0.2146], ["O", 0.2461, 0.5022, 0.8072], ["Hf", 0.1275, 0.6042, 0.6743], ["O", 0.4166, 0.0257, 0.3626], ["Hf", 0.0503, 0.7173, 0.251], ["O", 0.5457, 0.7492, 0.8149], ["O", 0.5192, 0.5098, 0.1177], ["O", 0.0232, 0.6176, 0.8285], ["O", 0.8525, 0.5898, 0.5431], ["Hf", 0.7613, 0.6523, 0.3806], ["Hf", 0.8874, 0.3354, 0.8913], ["Hf", 0.5583, 0.8663, 0.4112], ["Hf", 0.0004, 0.8045, 0.9005], ["O", 0.7918, 0.1953, 0.2904], ["Dy", 0.1964, 0.4008, 0.419], ["O", 0.0575, 0.3808, 0.9788], ["O", 0.226, 0.1744, 0.4768], ["O", 0.8968, 0.2349, 0.6894], ["O", 0.2303, 0.7487, 0.8837], ["Hf", 0.8943, 0.0158, 0.3147], ["O", 0.8285, 0.4568, 0.7579], ["Hf", 0.8457, 0.3863, 0.2478]]}, "structure_after_r2scan": {"lattice_angstrom": [[10.294, -0.322, 0.098], [-0.322, 10.583, -0.161], [0.098, -0.161, 10.233]], "sites_fractional": [["O", 0.0364, 0.6931, 0.0584], ["O", 0.454, 0.9138, 0.5985], ["Hf", 0.8635, 0.8794, 0.6267], ["O", 0.8568, 0.891, 0.0127], ["Hf", 0.6087, 0.1275, 0.2394], ["O", 0.2104, 0.2143, 0.7799], ["Hf", 0.8872, 0.3945, 0.5738], ["O", 0.7045, 0.6285, 0.9734], ["O", 0.2147, 0.281, 0.2209], ["Hf", 0.3631, 0.3542, 0.7799], ["O", 0.0312, 0.0988, 0.2057], ["O", 0.6086, 0.7031, 0.2877], ["Hf", 0.3959, 0.3513, 0.1685], ["O", 0.6966, 0.3211, 0.5446], ["Dy", 0.0769, 0.1206, 0.6442], ["O", 0.474, 0.2455, 0.3285], ["O", 0.6108, 0.567, 0.5275], ["O", 0.1393, 0.6365, 0.4046], ["O", 0.4943, 0.1666, 0.7167], ["O", 0.9672, 0.3497, 0.3899], ["O", 0.6779, 0.9544, 0.2847], ["O", 0.3994, 0.7545, 0.402], ["O", 0.8459, 0.7608, 0.7712], ["O", 0.0833, 0.4442, 0.5999], ["O", 0.4086, 0.9556, 0.8888], ["Dy", 0.5058, 0.1369, 0.9338], ["Hf", 0.6827, 0.1618, 0.6518], ["Hf", 0.3046, 0.8852, 0.0469], ["Hf", 0.8045, 0.0376, 0.9058], ["O", 0.8713, 0.8038, 0.2881], ["O", 0.9001, 0.0361, 0.497], ["O", 0.2399, 0.7766, 0.2052], ["Dy", 0.692, 0.612, 0.7334], ["O", 0.0306, 0.8114, 0.5587], ["O", 0.6469, 0.0297, 0.0464], ["O", 0.7269, 0.9941, 0.7233], ["Hf", 0.5352, 0.406, 0.4576], ["Hf", 0.1687, 0.5656, 0.9575], ["Hf", 0.2361, 0.8434, 0.4714], ["O", 0.0988, 0.9202, 0.3414], ["Hf", 0.6344, 0.4588, 0.9961], ["Dy", 0.6757, 0.8004, 0.1029], ["O", 0.3944, 0.3323, 0.5787], ["O", 0.7144, 0.7991, 0.5158], ["O", 0.4659, 0.7916, 0.1032], ["O", 0.692, 0.4466, 0.3178], ["O", 0.3263, 0.0729, 0.1246], ["O", 0.908, 0.5666, 0.2672], ["Dy", 0.153, 0.175, 0.9991], ["O", 0.9443, 0.1628, 0.9536], ["O", 0.1331, 0.9527, 0.9802], ["Hf", 0.387, 0.1097, 0.5483], ["O", 0.5512, 0.4295, 0.8252], ["O", 0.2568, 0.5309, 0.1293], ["Hf", 0.2076, 0.0933, 0.2902], ["O", 0.8108, 0.3901, 0.0483], ["O", 0.7103, 0.2056, 0.8567], ["O", 0.2527, 0.7241, 0.6275], ["O", 0.587, 0.0827, 0.4801], ["O", 0.357, 0.2893, 0.9746], ["O", 0.9715, 0.9765, 0.7763], ["O", 0.3896, 0.4767, 0.3443], ["O", 0.2338, 0.9911, 0.6085], ["Hf", 0.3861, 0.8088, 0.7567], ["O", 0.5696, 0.2694, 0.1032], ["Hf", 0.3945, 0.6548, 0.2269], ["O", 0.2808, 0.5066, 0.8107], ["Hf", 0.0728, 0.6367, 0.6194], ["O", 0.3572, 0.9957, 0.3792], ["Hf", 0.0462, 0.72, 0.2539], ["O", 0.5332, 0.7213, 0.7804], ["O", 0.4997, 0.5141, 0.1176], ["O", 0.0537, 0.6463, 0.8116], ["O", 0.8732, 0.5852, 0.5453], ["Hf", 0.7545, 0.6372, 0.3879], ["Hf", 0.8997, 0.3318, 0.8811], ["Hf", 0.5587, 0.8723, 0.4357], ["Hf", 0.0032, 0.8149, 0.9074], ["O", 0.7872, 0.1863, 0.2648], ["Dy", 0.1836, 0.4045, 0.4104], ["O", 0.0695, 0.3914, 0.9544], ["O", 0.2064, 0.1894, 0.4667], ["O", 0.8986, 0.235, 0.6829], ["O", 0.2643, 0.7446, 0.9133], ["Hf", 0.8944, 0.0012, 0.3085], ["O", 0.8303, 0.4565, 0.7639], ["Hf", 0.8491, 0.3794, 0.2417]]}, "run_times": ["r²SCAN and HSE06 on the channel's crystal in our DFT code (8 atoms): 8 s on 16 vCPUs (Intel Xeon).", "melt, quench and vibrations of the glass with PET-MAD, 6 runs (87 atoms): 1,244 to 1,996 s each on 4 vCPUs (AMD EPYC).", "r²SCAN relaxation of the glass in our DFT code, 6 runs (87 atoms): 182 to 443 s each on 16 vCPUs (Intel Xeon).", "levels of the glass in our DFT code, once with HSE06 and twice with dielectric-dependent PBE0, 6 runs (87 atoms): 542 to 656 s each on 16 vCPUs (Intel Xeon).", "melt and quench of the insulator on the channel with PET-MAD, 10 runs (267 atoms): 1,197 to 1,462 s each on 16 vCPUs (AMD EPYC).", "r²SCAN relaxation of the stack in our DFT code, 10 runs (363 atoms): 322 to 644 s each on 16 vCPUs (Intel Xeon)."]}